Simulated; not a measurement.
{"material": "amorphous SiO₂/largely crystalline HfO₂ with an oxide layer of 75% Ta and 25% Sr", "family": "dipole layers between amorphous silica and largely crystalline hafnia", "design": {"dopant": "Ta", "codopant": "Sr", "share": 25}, "added_cations_1e14_per_cm2": {"Sr": 1.81, "Ta": 5.44}, "method": "Learned potentials made this structure. NEP89 quenched the two films, and PET-MAD relaxed them, and then, with every mass set to 25 u, melted the middle of the stack at 5000 K, held it at 3200 K for 4.5 ps, cooled it to 1400 K in 9 ps and then to 100 K, and relaxed it. r²SCAN at 500 eV (PAW, Γ point, dipole correction) then relaxed it for up to 12 steps, towards 0.12 eV/Å. Atoms tagged 0 stayed where the potentials put them, and those tagged 2 moved as one body. The undoped stacks' and crystalline oxides' values were calculated beforehand in the DFT code, with the same PAW files. A threshold shift is the vacuum step of a blank, which is the same stack with a layer of HfO₂, less this stack's.", "check_against_measurements": "This method missed its check: for six elements, differences between mean shifts were 0.32 V off, where 0.25 was allowed and predicting no change gives 0.44. That supports a large change's direction, and not its size. The other quantities are unchecked. Measured with Sr alone, in other stacks: the most negative of five caps of unknown dose (Kirsch et al., Applied Physics Letters, 2008), whose shifts were 0.25 to 0.6 V in size (Sivasubramani et al., VLSI Symposium 2007).", "limits": "There is no silicon channel, gate metal or fixed charge, and the layer was put at the interface by hand. The potentials have no explicit long-range electrostatics. PET-MAD's energies favour large dipoles more than r²SCAN's do, so it probably exaggerates differences between layers. The slab's free faces can set its gap. The melt's height is fixed by an assumed volume for each oxide, which the added thickness mostly repeats.", "note": "This is one small glass. Its step scatters from glass to glass by 0.6 to 1.2 V, depending on the layer, so only the mean of many is a prediction. A state's shares are as the DFT code divides it among the atoms, and another division would give other shares.", "zero_of_the_shifts": "The blank only adds HfO₂ to HfO₂, which should shift nothing, yet its vacuum step lies 0.26 ± 0.05 V from that of the stack with no layer, for an unknown cause. So the zero of these shifts is unsure by about that much, and those from the blank were mostly more negative than the measured ones.", "threshold_shift_of_all_cells_V": {"mean": -0.465, "standard_error": 0.065, "cells": 127, "mean_from_the_stack_with_no_layer": -0.205}, "r2SCAN": {"vacuum_step_hafnia_less_silica_eV": -1.109, "slab_gap_eV": 3.958, "highest_filled_state_shares": {"Si": 0.0, "O": 0.94, "Hf": 0.05, "Ta": 0.01, "Sr": 0.0}, "lowest_empty_state_shares": {"Si": 0.01, "O": 0.36, "Hf": 0.08, "Ta": 0.54, "Sr": 0.01}, "threshold_shift_V": -0.973, "largest_force_left_eV_per_angstrom": 0.103, "dopants": {"Sr": {"effective_coordination_number": 5.12, "oxygen_bond_angstrom": 2.539, "share_of_its_oxygens_on_Si": 0.5, "share_of_its_oxygens_on_Hf": 0.4}, "Ta": {"effective_coordination_number": 5.04, "oxygen_bond_angstrom": 1.931, "share_of_its_oxygens_on_Si": 0.3, "share_of_its_oxygens_on_Hf": 0.52}}, "Si_O_Si_bridges": 42, "oxygens_on_one_Si": 12, "O_O_bonds": 0}, "structure_from_the_learned_potentials": {"cell_angstrom": [10.5, 10.5, 30.0], "elements": "Si Si Si O O Si O Si O O O O O Si O Si O Si O O O Si O O Si O O O O O Si Si Si O Si Si O Si O O O O Si O Si O O O O O Si Si O O O Si Si O O O Si O O Si O O O O O O O O Hf O O O Hf O O O O O O O O O O O Hf Hf O O O O Hf O Hf Hf Hf Hf Hf O O O O Hf O Hf O Hf Hf O O O O Hf O O Hf O Hf Hf Hf O O Hf Hf O Hf Hf O O O O Hf O O O O O O O O O Ta Ta O O O O Ta O O Sr O Ta Sr Ta O O O O O O O O Ta O O", "tags": "1000001001111010101000100000111111001100000110100011111111101111011010001222122122122221111112211121212112121222112111222112211122122121112212211111111111111111111111111", "positions_angstrom": [[5.75, 7.509, 14.894], [4.351, 6.326, 9.053], [2.448, 8.462, 8.204], [2.838, 4.144, 6.364], [7.627, 9.33, 5.506], [5.653, 1.527, 7.953], [4.832, 1.01, 9.247], [7.677, 0.293, 6.2], [6.146, 0.677, 6.634], [8.889, 9.949, 19.858], [6.912, 5.478, 12.366], [3.999, 6.142, 10.62], [0.863, 7.551, 13.148], [7.079, 5.138, 6.306], [7.476, 9.905, 11.639], [1.261, 4.443, 6.614], [2.513, 3.954, 10.51], [0.442, 7.311, 6.554], [3.041, 0.314, 11.014], [1.574, 8.473, 6.82], [0.241, 3.421, 5.812], [9.214, 2.897, 6.129], [8.737, 7.423, 12.56], [8.537, 1.519, 5.47], [8.112, 7.9, 6.136], [5.745, 7.101, 8.894], [7.882, 7.853, 7.757], [10.353, 6.924, 8.005], [10.457, 3.169, 10.34], [10.417, 2.809, 12.882], [10.393, 7.864, 9.362], [8.873, 10.029, 10.782], [10.217, 7.969, 12.133], [8.207, 8.799, 16.665], [7.291, 6.694, 8.746], [4.309, 4.074, 7.042], [4.447, 6.653, 14.466], [6.712, 9.853, 13.101], [3.362, 9.729, 8.552], [4.557, 2.524, 7.354], [8.149, 4.062, 5.744], [8.451, 0.153, 7.618], [8.473, 1.536, 8.487], [8.485, 0.998, 17.106], [3.25, 0.642, 9.448], [7.405, 5.312, 7.898], [1.321, 8.619, 9.343], [3.285, 7.091, 8.118], [7.002, 2.208, 8.556], [9.685, 7.836, 5.702], [6.543, 3.887, 12.556], [9.529, 3.438, 11.701], [0.041, 7.108, 10.779], [5.35, 0.239, 13.06], [9.46, 5.04, 11.868], [0.699, 2.166, 14.165], [8.256, 6.107, 11.736], [8.907, 0.969, 9.995], [2.905, 5.27, 12.756], [4.376, 4.826, 8.477], [3.642, 4.736, 11.368], [10.056, 9.595, 11.878], [7.965, 6.484, 10.177], [1.371, 3.321, 9.5], [0.984, 4.418, 8.233], [2.12, 1.855, 9.067], [4.969, 3.857, 11.822], [9.368, 2.627, 7.727], [6.258, 3.488, 14.076], [7.318, 6.586, 5.572], [1.026, 5.926, 5.976], [5.529, 4.662, 6.116], [3.803, 10.051, 20.119], [3.845, 6.399, 22.708], [6.332, 1.152, 24.467], [3.845, 9.898, 22.71], [1.48, 2.768, 20.465], [6.374, 6.399, 22.51], [1.127, 6.395, 22.531], [5.199, 4.753, 20.783], [6.331, 4.65, 24.464], [3.532, 1.145, 24.528], [2.294, 0.817, 20.542], [8.772, 8.147, 24.53], [1.086, 4.645, 24.487], [6.332, 8.155, 24.46], [9.101, 2.892, 22.716], [7.783, 5.1, 20.271], [0.597, 9.822, 20.408], [6.897, 9.928, 20.334], [2.519, 4.594, 20.609], [0.444, 10.425, 18.455], [0.419, 6.363, 18.978], [6.374, 9.906, 22.506], [2.383, 6.396, 24.111], [5.516, 8.555, 16.193], [1.635, 6.638, 20.499], [9.549, 4.774, 19.062], [10.219, 1.144, 23.01], [9.209, 1.29, 19.034], [7.624, 9.897, 24.095], [0.262, 2.795, 18.755], [1.128, 9.897, 22.53], [5.628, 9.98, 18.705], [2.742, 2.89, 18.756], [2.383, 2.894, 24.11], [2.005, 1.306, 13.645], [10.216, 4.644, 23.013], [5.571, 3.348, 18.618], [7.624, 6.396, 24.097], [2.383, 9.896, 24.111], [9.101, 9.895, 22.714], [1.96, 6.519, 15.322], [10.492, 8.004, 20.982], [6.376, 2.895, 22.508], [3.946, 4.539, 19.062], [7.498, 1.393, 20.215], [3.015, 6.346, 18.882], [7.624, 2.893, 24.097], [3.532, 8.146, 24.527], [4.963, 4.648, 22.991], [3.376, 0.066, 12.907], [6.32, 6.562, 20.32], [1.129, 2.89, 22.528], [3.847, 2.897, 22.712], [1.711, 6.265, 17.331], [6.747, 3.284, 20.184], [7.372, 7.989, 19.355], [4.962, 8.15, 22.989], [4.964, 1.148, 22.991], [5.108, 0.848, 20.906], [1.088, 8.147, 24.488], [8.77, 4.643, 24.528], [1.759, 8.21, 17.458], [10.217, 8.146, 23.013], [10.436, 4.442, 20.846], [3.025, 4.534, 16.971], [3.215, 9.975, 15.712], [1.088, 1.148, 24.488], [8.774, 1.143, 24.529], [9.988, 1.364, 14.902], [9.102, 6.396, 22.718], [3.53, 4.648, 24.526], [2.36, 8.587, 20.368], [8.975, 10.347, 15.703], [7.253, 7.285, 17.446], [3.218, 8.652, 13.137], [10.357, 1.304, 20.87], [6.772, 6.513, 15.673], [0.178, 9.513, 15.688], [1.607, 9.958, 16.895], [5.37, 1.259, 16.31], [6.276, 8.357, 13.614], [7.015, 3.036, 16.509], [0.323, 4.672, 17.192], [1.554, 3.174, 17.163], [3.898, 3.967, 14.669], [2.604, 6.964, 13.686], [7.744, 10.374, 14.265], [8.275, 3.183, 18.699], [5.221, 8.333, 20.864], [5.742, 6.242, 18.415], [3.241, 10.365, 18.18], [1.408, 3.329, 15.107], [7.867, 3.087, 11.847], [8.492, 6.007, 17.71], [4.739, 10.2, 16.927], [9.176, 8.928, 9.613], [1.573, 1.404, 16.672]]}, "structure_after_r2SCAN": {"cell_angstrom": [10.5, 10.5, 30.0], "elements": "Si Si Si O O Si O Si O O O O O Si O Si O Si O O O Si O O Si O O O O O Si Si Si O Si Si O Si O O O O Si O Si O O O O O Si Si O O O Si Si O O O Si O O Si O O O O O O O O Hf O O O Hf O O O O O O O O O O O Hf Hf O O O O Hf O Hf Hf Hf Hf Hf O O O O Hf O Hf O Hf Hf O O O O Hf O O Hf O Hf Hf Hf O O Hf Hf O Hf Hf O O O O Hf O O O O O O O O O Ta Ta O O O O Ta O O Sr O Ta Sr Ta O O O O O O O O Ta O O", "tags": "1000001001111010101000100000111111001100000110100011111111101111011010001222122122122221111112211121212112121222112111222112211122122121112212211111111111111111111111111", "positions_angstrom": [[5.827, 7.425, 14.633], [4.351, 6.326, 9.053], [2.448, 8.462, 8.204], [2.838, 4.144, 6.364], [7.627, 9.33, 5.506], [5.653, 1.527, 7.953], [4.841, 1.003, 9.242], [7.677, 0.293, 6.2], [6.146, 0.677, 6.634], [9.133, 9.89, 19.583], [6.938, 5.452, 12.273], [3.985, 6.121, 10.609], [0.928, 7.578, 13.072], [7.079, 5.138, 6.306], [7.456, 9.871, 11.468], [1.261, 4.443, 6.614], [2.561, 3.874, 10.403], [0.442, 7.311, 6.554], [3.087, 0.307, 11.023], [1.574, 8.473, 6.82], [0.241, 3.421, 5.812], [9.214, 2.897, 6.129], [8.785, 7.387, 12.568], [8.537, 1.519, 5.47], [8.112, 7.9, 6.136], [5.745, 7.101, 8.894], [7.882, 7.853, 7.757], [10.353, 6.924, 8.005], [10.474, 3.148, 10.253], [10.419, 2.793, 12.769], [10.412, 7.862, 9.349], [8.896, 10.025, 10.714], [10.239, 7.97, 12.11], [8.378, 8.683, 16.333], [7.291, 6.694, 8.746], [4.309, 4.074, 7.042], [4.53, 6.549, 14.227], [6.736, 9.824, 12.94], [3.362, 9.729, 8.552], [4.557, 2.524, 7.354], [8.149, 4.062, 5.744], [8.451, 0.153, 7.618], [8.473, 1.536, 8.487], [8.581, 0.846, 16.922], [3.261, 0.624, 9.462], [7.405, 5.312, 7.898], [1.344, 8.6, 9.357], [3.285, 7.091, 8.118], [7.002, 2.208, 8.556], [9.685, 7.836, 5.702], [6.6, 3.852, 12.39], [9.549, 3.43, 11.591], [0.031, 7.098, 10.754], [5.391, 0.227, 12.983], [9.49, 5.024, 11.808], [0.751, 2.16, 14.016], [8.298, 6.103, 11.701], [8.952, 0.983, 9.971], [2.896, 5.112, 12.635], [4.376, 4.826, 8.477], [3.668, 4.656, 11.258], [10.038, 9.588, 11.842], [7.998, 6.524, 10.156], [1.385, 3.267, 9.437], [0.984, 4.418, 8.233], [2.105, 1.796, 9.023], [5.022, 3.818, 11.681], [9.368, 2.627, 7.727], [6.362, 3.414, 13.901], [7.318, 6.586, 5.572], [1.026, 5.926, 5.976], [5.529, 4.662, 6.116], [4.055, 10.009, 19.782], [4.146, 6.354, 22.401], [6.634, 1.107, 24.16], [4.146, 9.853, 22.402], [1.765, 2.72, 20.163], [6.676, 6.354, 22.203], [1.429, 6.35, 22.224], [5.477, 4.704, 20.482], [6.633, 4.605, 24.157], [3.834, 1.1, 24.22], [2.563, 0.772, 20.217], [9.073, 8.102, 24.223], [1.388, 4.6, 24.18], [6.634, 8.11, 24.153], [9.403, 2.847, 22.408], [8.053, 5.072, 19.952], [0.862, 9.772, 20.103], [7.135, 9.884, 20.015], [2.797, 4.553, 20.304], [0.674, 10.373, 18.143], [0.649, 6.375, 18.691], [6.675, 9.861, 22.199], [2.685, 6.351, 23.803], [5.61, 8.48, 15.908], [1.896, 6.592, 20.202], [9.807, 4.742, 18.77], [10.521, 1.098, 22.703], [9.452, 1.23, 18.757], [7.926, 9.852, 23.788], [0.522, 2.724, 18.471], [1.43, 9.852, 22.222], [5.856, 9.944, 18.369], [3.022, 2.841, 18.47], [2.685, 2.849, 23.803], [1.992, 1.245, 13.49], [10.518, 4.598, 22.706], [5.836, 3.302, 18.317], [7.926, 6.351, 23.79], [2.685, 9.851, 23.804], [9.403, 9.85, 22.406], [2.052, 6.41, 15.079], [10.765, 7.96, 20.68], [6.678, 2.85, 22.2], [4.214, 4.51, 18.757], [7.741, 1.347, 19.914], [3.275, 6.33, 18.598], [7.926, 2.848, 23.789], [3.833, 8.101, 24.22], [5.264, 4.603, 22.684], [3.422, -0.041, 12.934], [6.585, 6.517, 20.022], [1.43, 2.845, 22.221], [4.149, 2.852, 22.404], [1.939, 6.247, 17.08], [7.013, 3.243, 19.872], [7.606, 7.916, 19.007], [5.264, 8.105, 22.682], [5.266, 1.103, 22.683], [5.377, 0.778, 20.592], [1.389, 8.102, 24.18], [9.072, 4.598, 24.221], [2.028, 8.191, 17.088], [10.519, 8.101, 22.705], [10.722, 4.419, 20.536], [3.245, 4.508, 16.704], [3.402, 10.004, 15.317], [1.39, 1.103, 24.18], [9.076, 1.098, 24.222], [10.035, 1.424, 14.821], [9.403, 6.35, 22.411], [3.832, 4.602, 24.218], [2.625, 8.546, 20.039], [9.092, 10.282, 15.467], [7.455, 7.158, 17.124], [3.339, 8.526, 12.865], [10.633, 1.25, 20.568], [6.889, 6.439, 15.369], [0.339, 9.529, 15.388], [1.793, 9.94, 16.564], [5.567, 1.241, 16.006], [6.323, 8.302, 13.364], [7.281, 2.959, 16.205], [0.56, 4.644, 16.962], [1.777, 3.145, 16.912], [4.035, 3.85, 14.45], [2.676, 6.867, 13.453], [7.83, 10.33, 14.053], [8.551, 3.133, 18.415], [5.508, 8.291, 20.556], [5.96, 6.151, 18.129], [3.452, 10.307, 17.838], [1.511, 3.34, 14.888], [7.898, 3.077, 11.654], [8.7, 5.888, 17.361], [4.946, 10.178, 16.611], [9.226, 8.952, 9.541], [1.825, 1.384, 16.381]]}, "run_times": ["melt and quench of 2 cells with the learned potential PET-MAD, 64 runs (169 atoms): 2,132 to 3,980 s each on 4 vCPUs (AMD EPYC, Intel Xeon).", "r²SCAN relaxation, 128 runs (169 atoms): 130 to 752 s each on 16 vCPUs (AMD EPYC, Intel Xeon).", "HSE06 single point, 4 runs (169 atoms): 419 to 652 s each on 16 vCPUs (AMD EPYC)."]}